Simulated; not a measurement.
{"formula": "Na3Ag3CuCl8", "space_group": "C2/m", "property": "relaxed structure and formation energy", "method": {"name": "r²SCAN+U (U = 3 eV on Cu)", "program": "dft", "known_error": "On oxides, oxysalts and halides of mono- and divalent Cu in our tests, each left out of the fit of its elements' energies, it missed measured formation enthalpies by 0.02 eV per atom on average. Its competing phases and elements may have used any of our builds. Put on one zero, their energies agreed within 0.13 meV per atom in nine of ten, but about one magnetic run in fifty ended in another state."}, "notes": ["A learned potential took the relaxation's first steps, and DFT finished it. No distortion of lower symmetry was looked for, except any that an order of spins or orbitals brings, so the crystal may be unstable against one.", "The hull is built from a list of measured and predicted phases of these elements, in the same method. Most of those were relaxed by a learned potential and then loosely by DFT, which in a few left the potential's cell as it was.", "The energies of the metals with a U, and of O₂, F₂ and Cl₂, each have a shift that is fitted to measured formation enthalpies.", "A label such as Na1 counts that element's sites, in the structure's order.", "The formation energy is relative to bcc Na, fcc Ag, Cu's fitted energy and Cl₂'s fitted energy.", "Our list of phases has no other structure of this formula, so none was compared.", "Its gap is called direct or indirect in the zone of the magnetic cell, which is twice as large as the crystal's primitive cell and folds its bands.", "In our tests on five chlorides and bromides, the gap in r²SCAN with a U was up to 1.5 eV too narrow.", "r²SCAN+U can choose the wrong magnetic order, or give one to a crystal that really has none.", "Where Cu is beyond divalent, the gap and the moments can be false: r²SCAN with a U gave both to LaCuO₃, whose films are paramagnetic metals (Wang et al., arXiv:2504.07369, 2025)."], "caution": "Some of these results are doubtful; see the notes after them.", "structure": {"cell": {"a": 13.576, "b": 7.829, "c": 7.709, "beta": 123.94}, "sites": [["Na", "2a", 0, 0, 0], ["Na", "4f", 0.25, 0.25, 0.5], ["Ag", "2d", 0, 0.5, 0.5], ["Ag", "4e", 0.25, 0.25, 0], ["Cu", "2b", 0, 0.5, 0], ["Cl", "4i", 0.2459, 0, 0.7551], ["Cl", "4i", 0.2489, 0, 0.2506], ["Cl", "8j", 0.0021, 0.2894, 0.2163]], "relaxed_in": "r²SCAN+U (U = 3 eV on Cu)", "before_relaxation": {"source": "a calculated one from the Alexandria database", "space_group": "C2/m", "cell": {"a": 13.908, "b": 7.926, "c": 7.715, "beta": 123.12}, "sites": [["Na", "2a", 0, 0, 0], ["Na", "4f", 0.25, 0.25, 0.5], ["Ag", "2d", 0, 0.5, 0.5], ["Ag", "4e", 0.25, 0.25, 0], ["Cu", "2b", 0, 0.5, 0], ["Cl", "4i", 0.2419, 0, 0.759], ["Cl", "4i", 0.2446, 0, 0.246], ["Cl", "8j", 0.0048, 0.2925, 0.2202]]}}, "values": {"formation_energy_eV_per_atom": -1.215, "energy_above_hull_meV_per_atom": 21, "band_gap_eV": 0.47, "gap_is_direct": false, "least_direct_gap_eV": 0.5, "density_g_per_cm3": 3.61, "volume_Å3_per_atom": 22.66, "magnetic_order": "antiferromagnetic", "kind_of_order_is_decided_in_this_method": true, "net_moment_μB_per_formula_unit": 0.0, "dimensions_of_bonding": 3, "is_polar": false, "nearest_neighbours_Å": {"Cu–Cl": 2.33, "Ag–Cl": 2.7, "Na–Cl": 2.74}, "neighbours": {"Na1 and Na2": "6 Cl at 2.74 to 2.83 Å [NaCl₆ octahedron, angles 72 to 108°]", "Ag1 and Ag2": "6 Cl at 2.70 to 2.87 Å [AgCl₆ octahedron, angles 74 to 106°]", "Cu": "6 Cl (4 at 2.33 and 2 at 2.86 Å) [CuCl₆ octahedron, uneven bonds]", "Cl1": "2 Ag at 2.70 Å, 2 Na at 2.80 Å and 1 Cu at 2.86 Å", "Cl2": "3 Na (2 at 2.74 and 1 at 2.80 Å) and 3 Ag (2 at 2.76 and 1 at 2.83 Å)", "Cl3": "1 Cu at 2.33 Å, 2 Ag at 2.75 and 2.87 Å and 2 Na at 2.80 and 2.83 Å"}, "shortest_distances_of_other_pairs_Å": {"Na–Ag": 3.85, "Ag–Cu": 3.85, "Na–Na": 3.91, "Na–Cu": 3.91, "Ag–Ag": 3.91}, "lowest_mixture_of_other_formulas": [{"formula": "AgCl", "space_group": "Fm-3m", "share_of_atoms": 0.4, "formation_energy_eV_per_atom": -0.63, "structure_is_from": "the Materials Project"}, {"formula": "NaCl", "space_group": "Fm-3m", "share_of_atoms": 0.4, "formation_energy_eV_per_atom": -2.086, "structure_is_from": "the Materials Project"}, {"formula": "CuCl2", "space_group": "C2/m", "share_of_atoms": 0.2, "formation_energy_eV_per_atom": -0.75, "structure_is_from": "the Materials Project"}], "energy_above_that_mixture_meV_per_atom": 21}, "notes_on_the_results": {"notes": ["Through its 6 Cl, each Na shares edges with 4 Na, 4 Ag and 2 Cu, and corners with 6 Ag. Through its 6 Cl, each Ag shares edges with 4 Na, 4 Ag and 2 Cu, and corners with 6 Na. Through its 6 Cl, Cu shares edges with 6 Na and 6 Ag.", "The spins lie 7.7 Å or more apart and hardly couple, so they would be paramagnetic at all but the lowest temperatures.", "Occupations of the d shells' natural orbitals, out of 1 for each spin, with U = 3 eV on Cu: Cu, majority 1.00 × 3, 0.99 × 2 and minority 1.00 × 3, 0.99, 0.44.", "The electrons with a U may settle in several states, and this is the lowest that a search found in this cell."]}, "run_times": {"relaxation_and_ground_state": ["The learned potential PET-MAD, first guess at the structure, which DFT may not use (15 atoms): 13 s on 4 vCPUs (AMD EPYC).", "r²SCAN+U single point, 6 runs (15 atoms): from 17 s (48 k-points, light settings) to 29 s (48 k-points, spin-polarised, light settings) on 4 vCPUs (Intel Xeon), summing to 2.5 min.", "r²SCAN+U single point, 10 runs (spin-polarised): from 14 s (30 atoms, 8 k-points, light settings) to 2.1 min (30 atoms, 64 k-points) on 16 vCPUs (Intel Xeon), summing to 5.6 min.", "r²SCAN+U search for the lowest filling of the orbitals, 2 runs (spin-polarised, light settings): 33 s (15 atoms, 2×2×2 k-mesh) and 56 s (30 atoms, 4 k-points) on 4 vCPUs (Intel Xeon).", "r²SCAN+U relaxation (15 atoms, 60 k-points, spin-polarised, 5 steps): 21 s on 16 vCPUs (Intel Xeon).", "r²SCAN+U single point with band energies, 2 runs (30 atoms, 64 k-points, spin-polarised): 87 s (bands at 37 k-points) and 2.5 min (bands at 139 k-points) on 16 vCPUs (Intel Xeon).", "Together these used 2.9 vCPU-hours."]}}